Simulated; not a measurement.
{"series": "Single impacts of Cl on Si(100)-(2×1), with one Cl on each dimer atom, along the normal, aimed at a point 0.1 Å from the highest Si atom", "what_changes": "the impact's energy", "about": "These values are gathered from the members' own records, and the series may have further members that aren't given here. A pair of members is compared in the methods that have both. The methods disagree on it if two put it in opposite orders, each by more than any stated margin, and it's otherwise too close to tell if one is within that margin. Signs are counted likewise. A percentage is null where the mean size is within the margin. Agreement between methods doesn't show that they're right.", "quantities": [{"quantity": "the share of its energy that the projectile takes away, in %", "methods_and_checks": ["Each value is from one trajectory of a neutral atom into a slab at rest, by Born–Oppenheimer dynamics in VASP in the functional that is named. It hasn't been checked against measurements. The periodic cells are small, which can change what leaves and the damage. Such cells were tested against much larger ones with Ar, on a learned potential. Where either cell lost an atom off its top, both lost as many in about 70%. The counts of broken bonds differed by 28% of their mean. Bonds are judged by distance."], "members": [{"member": "5 eV", "note": "In r²SCAN: The Cl stays, and once relaxed lies 2.2 Å above the host's top, bonded to 1 Si (2.08 Å). Nothing leaves within 345 fs. Once relaxed, atoms of the slab that have moved by over 1 Å: 1 Cl (it began 1.9 Å above the host's top). The furthest move is 1.09 Å. Bonds between its remaining atoms that are broken: 1 Si–Si. New ones: none.", "r²SCAN": 0.0}, {"member": "25 eV", "note": "In r²SCAN: The Cl stays, and once relaxed lies 2.0 Å above the host's top, bonded to 1 Si (2.06 Å). Nothing leaves within 650 fs. Once relaxed, atoms of the slab that have moved by over 1 Å: 2 Cl (the deepest began 1.9 Å above the host's top). The furthest move is 3.29 Å. Bonds between its remaining atoms that are broken: 1 Si–Si and 1 Si–Cl. New ones: 1 Si–Cl (2.08 Å).", "r²SCAN": 0.0}]}, {"quantity": "the projectile's greatest depth beneath the host's highest atom, in Å", "methods_and_checks": ["Each value is from one trajectory of a neutral atom into a slab at rest, by Born–Oppenheimer dynamics in VASP in the functional that is named. It hasn't been checked against measurements."], "members": [{"member": "5 eV", "r²SCAN": -1.48}, {"member": "25 eV", "r²SCAN": -0.7}]}, {"quantity": "the greatest kinetic energy of any of the slab's atoms, in eV", "methods_and_checks": ["Each value is from one trajectory of a neutral atom into a slab at rest, by Born–Oppenheimer dynamics in VASP in the functional that is named. It hasn't been checked against measurements."], "members": [{"member": "5 eV", "r²SCAN": 3.24}, {"member": "25 eV", "r²SCAN": 14.35}]}, {"quantity": "the potential energy at the step with the greatest force on the projectile, in eV", "methods_and_checks": ["Single points in VASP on structures from one r²SCAN trajectory for each member, counted from the slab at rest and the projectile far away. All the methods share those structures, and what an impact leaves is partly chance, so their agreement doesn't make a jump between members a trend. No such energy has been checked against a measurement."], "members": [{"member": "5 eV", "r²SCAN": 2.29, "r²SCAN+rVV10": 2.18, "PBEsol": 1.65, "RPBE": 2.4}, {"member": "25 eV", "r²SCAN": 9.57, "r²SCAN+rVV10": 9.43, "PBEsol": 8.7, "RPBE": 9.79}], "agreement": {"margin": 0.2, "all methods": {"on_each_member's_sign": {"agree": 2, "disagree": 0}, "on_each_pair's_order": {"agree": 1, "disagree": 0}}, "r²SCAN+rVV10 against r²SCAN": {"on_each_member's_sign": {"agree": 2, "disagree": 0}, "on_each_pair's_order": {"agree": 1, "disagree": 0}, "mean_difference": -0.125, "mean_absolute_difference_as_percent_of_the_mean_size": 2.1, "mean_absolute_difference_in_changes_between_members_as_percent_of_their_mean_size": 0.4}, "PBEsol against r²SCAN": {"on_each_member's_sign": {"agree": 2, "disagree": 0}, "on_each_pair's_order": {"agree": 1, "disagree": 0}, "mean_difference": -0.755, "mean_absolute_difference_as_percent_of_the_mean_size": 12.7, "mean_absolute_difference_in_changes_between_members_as_percent_of_their_mean_size": 3.2}, "RPBE against r²SCAN": {"on_each_member's_sign": {"agree": 2, "disagree": 0}, "on_each_pair's_order": {"agree": 1, "disagree": 0}, "mean_difference": 0.165, "mean_absolute_difference_as_percent_of_the_mean_size": 2.8, "mean_absolute_difference_in_changes_between_members_as_percent_of_their_mean_size": 1.5}}}, {"quantity": "the lasting energy of the relaxed slab and of all that left it, in eV", "methods_and_checks": ["Single points in VASP on structures from one r²SCAN trajectory for each member, counted from the slab at rest and the projectile far away. All the methods share those structures, and what an impact leaves is partly chance, so their agreement doesn't make a jump between members a trend. No such energy has been checked against a measurement. The periodic cells are small, which can change what leaves and the damage. Such cells were tested against much larger ones with Ar, on a learned potential. Where either cell lost an atom off its top, both lost as many in about 70%. The counts of broken bonds differed by 28% of their mean. Bonds are judged by distance."], "members": [{"member": "5 eV", "note": "One k-point couples the damage to its periodic images, so each method's value includes +0.11 eV, by which a shifted 2×2 mesh changes r²SCAN's on the same structures.", "r²SCAN": -1.21, "r²SCAN+rVV10": -1.41, "PBEsol": -1.58, "RPBE": -0.57}, {"member": "25 eV", "note": "One k-point couples the damage to its periodic images, so each method's value includes +0.11 eV, by which a shifted 2×2 mesh changes r²SCAN's on the same structures.", "r²SCAN": -1.21, "r²SCAN+rVV10": -1.41, "PBEsol": -1.57, "RPBE": -0.58}], "agreement": {"margin": 0.3, "all methods": {"on_each_member's_sign": {"agree": 2, "disagree": 0}, "on_each_pair's_order": {"agree": 0, "disagree": 0, "too_close_to_tell": 1}}, "r²SCAN+rVV10 against r²SCAN": {"on_each_member's_sign": {"agree": 2, "disagree": 0}, "on_each_pair's_order": {"agree": 0, "disagree": 0, "too_close_to_tell": 1}, "mean_difference": -0.2, "mean_absolute_difference_as_percent_of_the_mean_size": 16.5, "mean_absolute_difference_in_changes_between_members_as_percent_of_their_mean_size": null}, "PBEsol against r²SCAN": {"on_each_member's_sign": {"agree": 2, "disagree": 0}, "on_each_pair's_order": {"agree": 0, "disagree": 0, "too_close_to_tell": 1}, "mean_difference": -0.365, "mean_absolute_difference_as_percent_of_the_mean_size": 30.2, "mean_absolute_difference_in_changes_between_members_as_percent_of_their_mean_size": null}, "RPBE against r²SCAN": {"on_each_member's_sign": {"agree": 2, "disagree": 0}, "on_each_pair's_order": {"agree": 0, "disagree": 0, "too_close_to_tell": 1}, "mean_difference": 0.635, "mean_absolute_difference_as_percent_of_the_mean_size": 52.5, "mean_absolute_difference_in_changes_between_members_as_percent_of_their_mean_size": null}}}]}